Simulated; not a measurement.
{"material": "Al0.75Sc0.25N with Ga on 25% of the cation sites, stress-free", "wanted": "its permittivity, stiffness and piezoelectric constants", "series": ["Al0.75Sc0.25N with n Ga on cation sites, in a cell of 48 formula units, stress-free: the number n changes", "Wurtzites with 12 Ga on cation sites, in a cell of 48 formula units, stress-free: the host changes"], "method": "Plane-wave PAW DFT in our DFT code, at 0 K, in a neutral periodic cell of 48 formula units, Al24Sc12Ga12N48, with a smooth cutoff centred at 570 eV (510 in HSE06). Structures were searched with the learned potential PET-MAD, and relaxed on the forces of r²SCAN+rVV10. The cations are in one fixed quasi-random arrangement. The cell's a and c are relaxed, and it keeps its hexagonal shape. Values in r²SCAN, PBEsol, LDA and HSE06 are each relaxed again in that functional, on its own lattice. Gaps are between the last filled and the first empty level on four k-points that include Γ, after a search for lower electronic states. Optical permittivities and Born charges are by perturbation theory, on k-points that our DFT code refines. The ions' harmonic response, the stiffness and the Berry phases are by finite differences on the k-point (¼, ¼, ¼), and in HSE06 on those four points.", "definitions": "Permittivities are relative and at fixed strain, stiffnesses are at fixed field, and piezoelectric constants are the proper ones. All are those of one domain, with no part from moving walls, hopping defects or a change of phase. Axis 3 is c, from a cation to the anion that it bonds along c, and the tensors are averaged about it. d33f = e33/C33 and e31f = e31 − e33·C13/C33 are a clamped film's, kt² = e33²/(e33² + ε₀·ε33·C33), and the sound speed is the longitudinal one at open circuit. The effective polar frequency is that at which one vibration with all the Born charges' strength would give the ions' part of the permittivity. The shifts are means along axis 3, for a field or a strain along it, and linearity is tested only there. Coordinations are Hoppe's effective ones.", "known_errors": ["Mean errors of r²SCAN+rVV10 against measurements at room temperature, with marks that were set beforehand: undoped wurtzites' stiffness, 5% on 15 values (mark 10%); undoped wurtzites' piezoelectric constants, 17% on 6 values (mark 20%); undoped wurtzites' static permittivity, 8% on 5 values (mark 15%); AlScN's stiffness, 5% on 14 values (mark 10%) and 8% on 6 changes with doping (mark 50%); AlScN's piezoelectric constants e, 10% on 11 values (mark 20%) and 22% on 2 changes with doping (mark 50%); AlScN's piezoelectric constants d, 13% on 7 values (mark 30%); d33 in wurtzite alloys other than AlScN, 57% on 4 values (mark 30%), which misses; their gain in d33, 37% on 6 changes with doping (mark 50%); AlN alloys' coupling, 36% on 7 values (mark 30%) and 65% on 2 changes with doping (mark 50%), which misses; AlN alloys' sound speed, 6% on 5 values (mark 7%) and 20% on 3 changes with doping (mark 50%); AlN alloys' static permittivity, 19% on 8 values (mark 20%); wurtzites' optical permittivity, 12% on 11 values (mark 10%) and 37% on 5 changes with doping (mark 50%), which misses.", "For AlN and its alloys alone, the sizes were off by these amounts: static permittivity −35 to +15% (9 values); constants e −13 to +24% (14 values); constants d −22 to +28% (9 values); coupling −4 to +94% (7 values); stiffness −16 to +14% (19 values); optical permittivity −6 to −3% (3 values).", "Most alloys' measured values are films' or resonators', and laboratories differ by up to about half, so that error may not all be the method's. Strained films, GaN's piezoelectric constants and hosts other than AlN, GaN and ZnO weren't checked against measurements.", "Against denser k-meshes, in three alloys, the semilocal permittivities, stiffnesses and e33 moved by 0.2% at most, and the shears' e by under 2%.", "In 8 polar cells VASP, along our DFT code's patterns of shifts, differed on average by 12.6% in the ions' part of ε33, 1.2% in e33 and 0.3% in C33.", "In 12 nitride alloys, the standard deviation between two or three quasi-random arrangements was 0 to 8% in e33, 1 to 12% in d33f and 0 to 5% in ε33."], "phases": {"wurtzite": {"static_permittivity_33": {"r²SCAN+rVV10": 12.0, "r²SCAN": 12.04, "PBEsol": 12.74, "LDA": 12.45, "HSE06": 11.81}, "static_permittivity_11": {"r²SCAN+rVV10": 9.5, "r²SCAN": 9.55, "PBEsol": 10.07, "LDA": 9.83, "HSE06": 9.29}, "optical_permittivity_33": {"r²SCAN+rVV10": 5.26, "r²SCAN": 5.24, "PBEsol": 5.74, "LDA": 5.66, "HSE06": 5.0}, "optical_permittivity_11": {"r²SCAN+rVV10": 5.07, "r²SCAN": 5.05, "PBEsol": 5.5, "LDA": 5.43, "HSE06": 4.83}, "e33_C_per_m2": {"r²SCAN+rVV10": 1.92, "r²SCAN": 1.84, "PBEsol": 1.96, "LDA": 2.07, "HSE06": 1.91}, "e31_C_per_m2": {"r²SCAN+rVV10": -0.65, "r²SCAN": -0.62, "PBEsol": -0.66, "LDA": -0.7, "HSE06": -0.64}, "e15_C_per_m2": {"r²SCAN+rVV10": -0.29, "r²SCAN": -0.27, "PBEsol": -0.29, "LDA": -0.31, "HSE06": -0.27}, "d33_pm_per_V": {"r²SCAN+rVV10": 11.7, "r²SCAN": 10.9, "PBEsol": 13.3, "LDA": 13.8, "HSE06": 11.5}, "d31_pm_per_V": {"r²SCAN+rVV10": -4.5, "r²SCAN": -4.2, "PBEsol": -5.2, "LDA": -5.4, "HSE06": -4.4}, "d15_pm_per_V": {"r²SCAN+rVV10": -3.0, "r²SCAN": -2.8, "PBEsol": -3.3, "LDA": -3.4, "HSE06": -2.8}, "d33f_pm_per_V": {"r²SCAN+rVV10": 7.3, "r²SCAN": 6.95, "PBEsol": 8.06, "LDA": 8.21, "HSE06": 7.25}, "e31f_C_per_m2": {"r²SCAN+rVV10": -1.57, "r²SCAN": -1.48, "PBEsol": -1.65, "LDA": -1.78, "HSE06": -1.54}, "thickness_coupling_kt2_percent": {"r²SCAN+rVV10": 11.7, "r²SCAN": 10.7, "PBEsol": 12.3, "LDA": 13.4, "HSE06": 11.7}, "C33_GPa": {"r²SCAN+rVV10": 263, "r²SCAN": 265, "PBEsol": 243, "LDA": 252, "HSE06": 263}, "C11_GPa": {"r²SCAN+rVV10": 321, "r²SCAN": 320, "PBEsol": 303, "LDA": 318, "HSE06": 324}, "C12_GPa": {"r²SCAN+rVV10": 146, "r²SCAN": 142, "PBEsol": 141, "LDA": 151, "HSE06": 144}, "C13_GPa": {"r²SCAN+rVV10": 126, "r²SCAN": 123, "PBEsol": 123, "LDA": 132, "HSE06": 125}, "C44_GPa": {"r²SCAN+rVV10": 96, "r²SCAN": 97, "PBEsol": 89, "LDA": 93, "HSE06": 99}, "sound_speed_along_c_km_per_s": {"r²SCAN+rVV10": 8.56, "r²SCAN": 8.56, "PBEsol": 8.28, "LDA": 8.37, "HSE06": 8.57}, "gap_eV": {"r²SCAN+rVV10": 3.84, "r²SCAN": 3.85, "PBEsol": 3.28, "LDA": 3.44, "HSE06": 4.61}, "lattice_constants_A": {"r²SCAN+rVV10": [3.232, 5.076], "r²SCAN": [3.236, 5.089], "PBEsol": [3.236, 5.076], "LDA": [3.21, 5.029], "HSE06": [3.235, 5.078]}, "what_explains_them_in_r²SCAN+rVV10": {"c_over_a": 1.57, "mean_u": 0.3873, "least_and_most_buckling_of_a_column_A": [0.38, 0.66], "volume_per_cation_site_A3": 22.96, "density_g_per_cm3": 4.061, "by_element": {"Al": {"coordination": 4.0, "bond_A": 1.9, "bader_charge_e": 2.49, "born_charge_11_33_e": [2.61, 2.72], "shift_against_N_pm_per_MV_per_cm": 0.23, "shift_against_N_pm_per_percent_of_strain": 0.91}, "Ga": {"coordination": 4.0, "bond_A": 1.957, "bader_charge_e": 1.65, "born_charge_11_33_e": [2.66, 2.79], "shift_against_N_pm_per_MV_per_cm": 0.27, "shift_against_N_pm_per_percent_of_strain": 0.84}, "Sc": {"coordination": 4.0, "bond_A": 2.073, "bader_charge_e": 1.89, "born_charge_11_33_e": [3.01, 3.26], "shift_against_N_pm_per_MV_per_cm": 0.42, "shift_against_N_pm_per_percent_of_strain": 2.34}, "N": {"coordination": 3.8, "bond_A": 1.944, "bader_charge_e": -2.13, "born_charge_11_33_e": [-2.72, -2.87]}}, "largest_shear_stress_that_the_held_shape_leaves_GPa": 0.6, "effective_polar_frequency_11_33_per_cm": [596, 509], "ions'_part_of_the_permittivity_33": {"linear": 6.74, "between fields of ±1 MV/cm": 6.74}, "with_the_ions_clamped": {"e33_C_per_m2": -0.64, "C33_GPa": 391}, "ions'_part_of_e33_C_per_m2": {"linear": 2.56, "between strains of ±0.5%": 2.57}}}}, "changes": {"from": "AlN with Sc on 25% of the cation sites, stress-free", "the wurtzite phase's static permittivity along c": {"r²SCAN+rVV10": 0.03, "r²SCAN": 0.06, "PBEsol": -0.06, "LDA": -0.13, "HSE06": -0.05, "methods_agree_on_the_sign": "no"}, "the wurtzite phase's e33, in C/m²": {"r²SCAN+rVV10": -0.33, "r²SCAN": -0.33, "PBEsol": -0.4, "LDA": -0.42, "HSE06": -0.36, "methods_agree_on_the_sign": "yes"}, "the wurtzite phase's d33 with its plane clamped, in pm/V": {"r²SCAN+rVV10": -1.76, "r²SCAN": -1.71, "PBEsol": -2.49, "LDA": -2.63, "HSE06": -1.95, "methods_agree_on_the_sign": "yes"}, "the wurtzite phase's thickness coupling kt², in %": {"r²SCAN+rVV10": -4.4, "r²SCAN": -4.3, "PBEsol": -5.7, "LDA": -6.1, "HSE06": -4.9, "methods_agree_on_the_sign": "yes"}, "the wurtzite phase's C33, in GPa": {"r²SCAN+rVV10": 15, "r²SCAN": 14, "PBEsol": 19, "LDA": 22, "HSE06": 17, "methods_agree_on_the_sign": "yes"}}, "r²SCAN+rVV10_structure_of_the_wurtzite_phase": {"cell_A": [[9.697, 0.0, 0.0], [0.0, 11.197, 0.0], [0.0, 0.0, 10.152]], "fractional_positions": {"Al": "0.9995 0.0030 0.9985; 0.9987 0.1633 0.2511; 0.1630 0.4128 0.2484; 0.9946 0.0014 0.5027; 0.9946 0.1666 0.7516; 0.0001 0.4999 0.9992; 0.1576 0.9207 0.2571; 0.9948 0.4985 0.5026; 0.1571 0.7535 0.5053; 0.9925 0.6652 0.7484; 0.1587 0.9188 0.7465; 0.3306 0.1718 0.2603; 0.5018 0.4098 0.2567; 0.3331 0.4979 0.0089; 0.5013 0.7492 0.9988; 0.5052 0.9210 0.2560; 0.5085 0.7509 0.5038; 0.5025 0.9127 0.7473; 0.8374 0.2472 0.0024; 0.6689 0.1627 0.2553; 0.8348 0.2498 0.5017; 0.8384 0.7489 0.9971; 0.6760 0.5011 0.5029; 0.8409 0.9156 0.7504", "Ga": "0.1602 0.2513 0.0036; 0.1533 0.2530 0.5002; 0.1589 0.4169 0.7539; 0.0031 0.6692 0.2531; 0.5087 0.2496 0.4995; 0.6732 0.9982 0.5045; 0.6761 0.1636 0.7500; 0.8383 0.4155 0.7529; 0.6676 0.5018 0.0006; 0.8379 0.9204 0.2504; 0.8342 0.7499 0.5027; 0.6750 0.6711 0.7537", "Sc": "0.1558 0.7508 0.9918; 0.3297 0.9979 0.0063; 0.5025 0.2533 0.0030; 0.3324 0.9941 0.4843; 0.3275 0.1631 0.7387; 0.5046 0.4188 0.7431; 0.3322 0.6728 0.2444; 0.3279 0.4987 0.4864; 0.3323 0.6696 0.7436; 0.6725 0.9944 0.9928; 0.8367 0.4128 0.2448; 0.6690 0.6711 0.2433", "N": "0.0045 0.0050 0.1873; 0.1626 0.2478 0.1985; 0.9920 0.1620 0.4388; 0.1456 0.4146 0.4332; 0.9974 0.0048 0.6901; 0.1469 0.2536 0.6917; 0.9951 0.1660 0.9398; 0.1661 0.4208 0.9480; 0.0136 0.5056 0.1843; 0.1590 0.7640 0.1947; 0.0015 0.6619 0.4464; 0.1450 0.9119 0.4424; 0.9986 0.5044 0.6898; 0.1478 0.7560 0.6957; 0.9839 0.6549 0.9333; 0.1547 0.9258 0.9321; 0.3311 0.0029 0.2229; 0.5010 0.2450 0.2099; 0.3298 0.1795 0.4489; 0.5172 0.4169 0.4451; 0.3322 0.9820 0.6921; 0.5118 0.2419 0.6917; 0.3252 0.1708 0.9435; 0.4962 0.4282 0.9461; 0.3338 0.4850 0.2024; 0.5003 0.7678 0.1835; 0.3318 0.6849 0.4561; 0.5170 0.9084 0.4404; 0.3217 0.4949 0.6871; 0.5140 0.7540 0.6888; 0.3405 0.6602 0.9569; 0.4973 0.9050 0.9323; 0.6645 0.0024 0.1987; 0.8337 0.2349 0.1892; 0.6750 0.1653 0.4429; 0.8343 0.4145 0.4505; 0.6718 0.9937 0.7009; 0.8380 0.2490 0.6888; 0.6801 0.1713 0.9404; 0.8383 0.4121 0.9512; 0.6549 0.4932 0.1917; 0.8464 0.7568 0.1835; 0.6667 0.6633 0.4481; 0.8381 0.9167 0.4436; 0.6821 0.5077 0.6898; 0.8386 0.7548 0.6943; 0.6696 0.6718 0.9506; 0.8509 0.9085 0.9368"}}, "run_times": ["one phase's search with PET-MAD, and its r²SCAN+rVV10 relaxations in our DFT code, 2 runs (96 atoms): 124 to 188 s each on 8 vCPUs (AMD EPYC).", "r²SCAN+rVV10 relaxations and responses to fields and strains, for 1 phase, in our DFT code (96 atoms): 1,031 s on 16 vCPUs (AMD EPYC).", "the phases relaxed again in r²SCAN, in our DFT code, with steps from PET-MAD (96 atoms): 50 s on 8 vCPUs (AMD EPYC).", "r²SCAN relaxations and responses to fields and strains, for 1 phase, in our DFT code (96 atoms): 747 s on 16 vCPUs (AMD EPYC).", "the phases relaxed again in PBEsol, in our DFT code, with steps from PET-MAD (96 atoms): 54 s on 8 vCPUs (AMD EPYC).", "PBEsol relaxations and responses to fields and strains, for 1 phase, in our DFT code (96 atoms): 486 s on 16 vCPUs (AMD EPYC).", "the phases relaxed again in LDA, in our DFT code, with steps from PET-MAD (96 atoms): 54 s on 8 vCPUs (AMD EPYC).", "LDA relaxations and responses to fields and strains, for 1 phase, in our DFT code (96 atoms): 370 s on 16 vCPUs (AMD EPYC).", "HSE06 relaxations and responses to fields and strains, for 1 phase, in our DFT code (96 atoms): 149 s on one H200."]}